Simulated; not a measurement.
{"formula": "Ga7BN8", "space_group": "Cm", "property": "Seebeck coefficient against doping and temperature", "of": {"carriers": "holes"}, "method": {"name": "Boltzmann equation at a constant relaxation time, on r²SCAN's bands with spin–orbit coupling", "program": "The DFT code and BoltzTraP2 26.3.1"}, "notes": ["BoltzTraP2 interpolated the bands from 208 k-points that symmetry leaves distinct, and misses further points near the edges by about 1 meV.", "Each mass is that of one parabolic band with as many holes and the same conductivity or Seebeck coefficient.", "The values without an axis are for grains of all orientations side by side. In so low a symmetry the axes are the conductivity's principal ones, which are found anew at each doping and temperature.", "While one sign of carrier conducts, the coefficient depends on how the relaxation time changes with energy, and not on its length. The second set of values has scattering in proportion to the density of states, which in doped crystals missed measurements by more, nearly always falling short, and sometimes had the wrong sign.", "Doping only moves the Fermi level in the static crystal's bands, which is crude at 10²¹ per cm³. Phonon drag and polarons are left out, and whether the crystal can be so doped or so heated isn't calculated.", "The remaining notes are on the crystal's structure and ground state.", "The gap in r²SCAN is typically 20 to 30% too narrow, by our tests."], "caution": "Some of these results are doubtful; see the notes after them.", "structure": {"cell": {"a": 10.127, "b": 6.215, "c": 7.377, "beta": 133.1}, "sites": [["Ga", "2a", 0, 0, 0], ["Ga", "2a", 0.0972, 0, 0.6761], ["Ga", "2a", 0.5184, 0, 0.0025], ["Ga", "4b", 0.2661, 0.2506, 0.5136], ["Ga", "4b", 0.3446, 0.2446, 0.1737], ["B", "2a", 0.5934, 0, 0.6744], ["N", "2a", 0.3287, 0, 0.0038], ["N", "2a", 0.4301, 0, 0.6711], ["N", "2a", 0.792, 0, 0.9683], ["N", "2a", 0.9101, 0, 0.6752], ["N", "4b", 0.0777, 0.2775, 0.5267], ["N", "4b", 0.1548, 0.2452, 0.1754]], "relaxed_in": "r²SCAN", "starting_structure": "an ordered model of a disordered alloy, made by putting other elements into a structure from the Materials Project or the Crystallography Open Database and relaxing it with the learned potential PET-OMat"}, "values": {"net_doping_per_cm3": [1e+18, 1e+19, 1e+20, 1e+21], "seebeck_coefficient_microvolt_per_K": {"300 K": [625, 427, 235, 88], "600 K": [723, 525, 329, 152], "900 K": [778, 580, 383, 194]}, "seebeck_coefficient_with_scattering_by_density_of_states_microvolt_per_K": {"300 K": [567, 371, 186, 59], "600 K": [667, 470, 276, 112], "900 K": [725, 527, 331, 151]}, "seebeck_coefficient_by_axis_microvolt_per_K": {"best conducting": {"300 K": [618, 421, 230, 86], "600 K": [718, 520, 324, 149], "900 K": [774, 576, 379, 192]}, "second": {"300 K": [627, 429, 235, 86], "600 K": [721, 523, 327, 149], "900 K": [776, 577, 380, 192]}, "third": {"300 K": [631, 434, 242, 95], "600 K": [733, 535, 339, 158], "900 K": [786, 588, 390, 199]}}, "conductivity_over_relaxation_time_1e18_per_ohm_m_s": {"300 K": [0.016, 0.16, 1.6, 16], "600 K": [0.016, 0.16, 1.6, 17], "900 K": [0.017, 0.17, 1.7, 17]}, "conductivity_over_relaxation_time_by_axis_1e18_per_ohm_m_s": {"best conducting": {"300 K": [0.019, 0.19, 1.9, 18], "600 K": [0.018, 0.18, 1.8, 18], "900 K": [0.018, 0.18, 1.8, 18]}, "second": {"300 K": [0.017, 0.17, 1.7, 17], "600 K": [0.017, 0.17, 1.7, 17], "900 K": [0.017, 0.17, 1.7, 17]}, "third": {"300 K": [0.013, 0.13, 1.3, 14], "600 K": [0.014, 0.14, 1.4, 15], "900 K": [0.015, 0.15, 1.5, 15]}}, "fermi_level_below_the_valence_band_top_eV": {"300 K": [-0.12, -0.06, 0.01, 0.13], "600 K": [-0.3, -0.18, -0.05, 0.11], "900 K": [-0.49, -0.32, -0.13, 0.08]}, "conductivity_mass_in_electron_masses": {"300 K": [1.7, 1.7, 1.7, 1.7], "600 K": [1.7, 1.7, 1.7, 1.7], "900 K": [1.7, 1.7, 1.7, 1.7]}, "seebeck_mass_in_electron_masses": {"300 K": [2.8, 2.8, 2.8, 3.1], "600 K": [3.0, 3.0, 3.0, 3.1], "900 K": [3.0, 3.0, 3.0, 3.0]}, "highest_power_factor_over_relaxation_time_1e10_W_per_m_K2_s": {"300 K": 13, "600 K": 39, "900 K": 64}, "doping_at_that_power_factor_per_cm3": {"300 K": 1e+21, "600 K": 1e+21, "900 K": 1e+21}, "seebeck_coefficient_at_that_power_factor_microvolt_per_K": {"300 K": 88, "600 K": 152, "900 K": 194}, "with_a_coefficient_of_at_least_100_microvolt_per_K": {"highest_power_factor_over_relaxation_time_1e10_W_per_m_K2_s": {"300 K": 13}, "doping_at_that_power_factor_per_cm3": {"300 K": 8e+20}, "seebeck_coefficient_at_that_power_factor_microvolt_per_K": {"300 K": 101}}, "gap_of_these_bands_eV": 2.54}, "ground_state": {"method": "r²SCAN", "program": "dft", "energy_above_hull_meV_per_atom": 136, "magnetic_order": "none"}, "notes_on_the_results": {"notes": ["The bands have a gap of 2.54 eV, against a gap of 2.54 eV without spin–orbit coupling.", "Within 0.3 eV of their top, the valence bands have maxima at Γ (one valley, shared by 2 bands) and at Γ (one valley, 0.10 eV lower).", "The highest power factor is sought among the dopings of 10¹⁷ to 10²¹ per cm³ that give the coefficient the carriers' own sign, and leave the Fermi level within 0.5 eV of the gap. At 300, 600 and 900 K it is still rising at one of those limits. At 300 K its coefficient is under 100 μV/K in size, so the carriers' own conduction of heat would leave a poor thermoelectric."], "on_the_method": {"known_error": "In our only tests with gaps over 1 eV in r²SCAN, on three oxides and TiCoSb, whose gaps reach 2.2 eV, it fell short of all 14 measured coefficients, typically by a third."}}, "run_times": {"this_property": ["r²SCAN+SOC single point with band energies, 3 runs (16 atoms, 63 k-points): from 26 s (bands at 48 k-points) to 33 s (bands at 108 k-points) on 16 vCPUs (AMD EPYC), summing to 91 s.", "BoltzTraP2, band interpolation and Boltzmann transport (16 atoms, 14 bands, 208 irreducible k-points): 9 s on 4 vCPUs (AMD EPYC).", "BoltzTraP2, band interpolation and search for valleys (16 atoms, 14 bands, 208 irreducible k-points): 5 s on 4 vCPUs (AMD EPYC).", "Together these used 25 vCPU-minutes."]}}